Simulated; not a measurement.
{"formula": "Pd3Ge", "space_group": "Cmcm", "property": "surface energy and work function", "of": {"face": "(0 1 0)", "termination": "Pd, with 2 Pd at 0.92 Å beneath it as cut"}, "method": {"name": "r²SCAN on a slab", "program": "dft", "known_error": "In our r²SCAN tests, work functions were 0.2 eV too low on average and up to 0.7 (37 faces of 16 crystals), and five elements' mean surface energies within 21% of measurement; compounds' are untested."}, "notes": ["The surface stress is rough: in our test on one face of a metal, it went from 0.8 to 1.9 N/m with the mesh and the thickness.", "The cut breaks 43.4 Pd–Pd (2.83 to 2.89 Å) bonds per nm², for the two new faces together.", "The slab is bare and stoichiometric. A learned potential (PET-OMat) chose its cut and starting positions, from which r²SCAN relaxed it. A reconstruction may have been missed, and no other thickness was tried."], "caution": "The crystal's structure or ground state is in some doubt; see the notes after the results.", "structure": {"cell": {"a": 3.026, "b": 10.401, "c": 7.607}, "sites": [["Pd", "4c", 0, 0.0452, 0.25], ["Pd", "8f", 0, 0.3662, 0.0523], ["Ge", "4c", 0, 0.7386, 0.25]], "relaxed_in": "r²SCAN", "starting_structure": "a calculated one from the Alexandria database", "slab": {"atoms": 24, "thickness_A": 15.6, "surface_cell": {"a": 3.03, "b": 7.61, "gamma": 90.0}}}, "values": {"surface_energy_J_per_m2": 1.39, "work_function_eV": 4.79, "tensile_surface_stress_averaged_over_directions_N_per_m": 1.1, "outer_atoms_move_out_from_slab_middle_A": {"Pd": -0.12}}, "ground_state": {"method": "r²SCAN", "program": "dft", "energy_above_hull_meV_per_atom": 33, "magnetic_order": "none"}, "notes_on_the_results": {"notes": ["The remaining notes are on the crystal's structure and ground state.", "The crystal lies 33 meV per atom above another structure of this formula, one built by analogy with a form of Pd₃Si, in space group Pnma."]}, "run_times": {"this_property": ["The learned potential PET-OMat, first guess at the structure, which DFT may not use (8 atoms): 8 s on 4 vCPUs (AMD EPYC).", "The learned potential PET-OMat, screening and relaxations of candidate slabs, 3 runs (at most 112 atoms): from 27 s (1 face) to 2.4 min (13 faces) on 16 vCPUs, summing to 3.8 min.", "r²SCAN relaxation in a fixed cell, 3 runs (cell with vacuum): from 27 s (24 atoms, 60 k-points, 4 steps) to 80 s (40 atoms, 30 k-points, 4 steps) on 16 vCPUs (Intel Xeon), summing to 2.3 min.", "r²SCAN single point, 6 runs: from 32 s (8 atoms, 1,620 k-points) to 96 s (40 atoms, 64 k-points, cell with vacuum) on 16 vCPUs (Intel Xeon), summing to 5.7 min.", "Together these used 3.2 vCPU-hours.", "These runs were for 3 cuts of its faces together."]}}